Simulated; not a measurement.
{"material": "amorphous SiO₂/largely crystalline HfO₂ with an oxide layer of 50% Sn and 50% Te", "family": "dipole layers between amorphous silica and largely crystalline hafnia", "design": {"dopant": "Sn", "codopant": "Te", "share": 50}, "added_cations_1e14_per_cm2": {"Sn": 3.63, "Te": 3.63}, "method": "Learned potentials made this structure. NEP89 quenched the two films, and PET-MAD relaxed them, and then, with every mass set to 25 u, melted the middle of the stack at 5000 K, held it at 3200 K for 4.5 ps, cooled it to 1400 K in 9 ps and then to 100 K, and relaxed it. r²SCAN at 500 eV (PAW, Γ point, dipole correction) then relaxed it for up to 12 steps, towards 0.12 eV/Å. Atoms tagged 0 stayed where the potentials put them, and those tagged 2 moved as one body. The undoped stacks' and crystalline oxides' values were calculated beforehand in the DFT code, with the same PAW files. A threshold shift is the vacuum step of a blank, which is the same stack with a layer of HfO₂, less this stack's.", "check_against_measurements": "This method missed its check: for six elements, differences between mean shifts were 0.32 V off, where 0.25 was allowed and predicting no change gives 0.44. That supports a large change's direction, and not its size. The other quantities are unchecked. No measured shift was compared for Sn. No measured shift was compared for Te.", "limits": "There is no silicon channel, gate metal or fixed charge, and the layer was put at the interface by hand. The potentials have no explicit long-range electrostatics. PET-MAD's energies favour large dipoles more than r²SCAN's do, so it probably exaggerates differences between layers. The slab's free faces can set its gap. The melt's height is fixed by an assumed volume for each oxide, which the added thickness mostly repeats.", "note": "This is one small glass. Its step scatters from glass to glass by 0.6 to 1.2 V, depending on the layer, so only the mean of many is a prediction. A state's shares are as the DFT code divides it among the atoms, and another division would give other shares.", "zero_of_the_shifts": "The blank only adds HfO₂ to HfO₂, which should shift nothing, yet its vacuum step lies 0.26 ± 0.05 V from that of the stack with no layer, for an unknown cause. So the zero of these shifts is unsure by about that much, and those from the blank were mostly more negative than the measured ones.", "threshold_shift_of_all_cells_V": {"mean": -0.39, "standard_error": 0.078, "cells": 126, "mean_from_the_stack_with_no_layer": -0.134}, "r2SCAN": {"vacuum_step_hafnia_less_silica_eV": -0.662, "slab_gap_eV": 1.122, "highest_filled_state_shares": {"O": 0.95, "Si": 0.0, "Hf": 0.05, "Te": 0.0, "Sn": 0.0}, "lowest_empty_state_shares": {"O": 0.55, "Si": 0.01, "Hf": 0.02, "Te": 0.07, "Sn": 0.35}, "threshold_shift_V": -0.614, "largest_force_left_eV_per_angstrom": 0.937, "dopants": {"Sn": {"effective_coordination_number": 4.62, "oxygen_bond_angstrom": 2.024, "share_of_its_oxygens_on_Si": 0.32, "share_of_its_oxygens_on_Hf": 0.47}, "Te": {"effective_coordination_number": 3.19, "oxygen_bond_angstrom": 1.914, "share_of_its_oxygens_on_Si": 0.31, "share_of_its_oxygens_on_Hf": 0.38}}, "Si_O_Si_bridges": 43, "oxygens_on_one_Si": 10, "O_O_bonds": 0}, "structure_from_the_learned_potentials": {"cell_angstrom": [10.5, 10.5, 30.0], "elements": "O O O O O O Si O Si Si Si O O O O O Si Si Si O O O O O O Si Si Si O O O Si O O O O Si O O O O Si O O O O Si Si O O Si Si O O Si O O O O O Si Si Si Si O O O Si O O O Si O O Hf O O Hf Hf Hf O O O Hf O O O O Hf O O O Hf O O Hf O O O O Hf O Hf O O Hf O O O O O O Hf Hf Hf O Hf Hf O O O Hf Hf O Hf O O O Hf O Hf O O O O O O O O Hf Hf O O Hf O O Te O O O O Sn Sn O O Sn O O O O O Te O O Te Te O Sn", "tags": "010001100100101110101101100111011110100001101111011100001100000110101010222211121121122122122121222111221222211122111111122211121211212121222211111111111111111111111111", "positions_angstrom": [[2.609, 7.785, 8.346], [5.174, 5.673, 11.874], [5.663, 5.964, 8.563], [4.306, 8.141, 6.398], [8.296, 1.01, 6.235], [9.083, 8.594, 11.532], [9.995, 1.498, 12.373], [8.242, 5.737, 7.558], [5.286, 4.387, 8.497], [8.735, 3.752, 11.355], [10.488, 8.053, 6.512], [6.395, 3.799, 7.488], [3.623, 2.614, 14.584], [2.153, 3.563, 5.778], [5.16, 3.771, 9.969], [1.308, 9.832, 9.363], [4.447, 6.367, 13.15], [8.825, 5.439, 6.072], [1.298, 8.228, 9.163], [3.838, 4.085, 7.835], [5.135, 0.516, 10.584], [2.987, 6.907, 12.652], [0.274, 1.742, 6.068], [7.283, 4.363, 11.179], [5.3, 7.611, 13.774], [6.728, 1.001, 6.565], [0.624, 3.317, 6.312], [4.262, 0.003, 11.864], [7.847, 7.095, 9.744], [10.169, 0.61, 11.017], [6.477, 1.127, 8.193], [5.986, 0.033, 9.308], [2.983, 3.831, 12.233], [7.345, 9.749, 9.76], [5.364, 3.06, 12.521], [6.797, 8.0, 7.582], [0.515, 3.409, 9.424], [1.538, 8.068, 5.994], [9.853, 0.628, 8.262], [2.889, 5.972, 6.323], [6.051, 10.086, 6.141], [2.131, 8.146, 12.004], [1.233, 1.963, 9.553], [4.785, 4.361, 5.418], [3.402, 1.243, 12.396], [1.283, 4.497, 10.354], [3.83, 2.686, 12.988], [0.356, 0.604, 9.552], [9.567, 6.902, 5.774], [9.461, 3.38, 9.927], [6.228, 8.769, 13.119], [7.745, 8.434, 10.665], [9.976, 4.324, 5.742], [4.895, 9.647, 8.463], [7.15, 6.618, 8.375], [6.222, 2.207, 5.581], [1.022, 8.625, 13.044], [1.402, 7.581, 10.639], [7.487, 4.775, 5.309], [0.604, 3.731, 7.866], [3.409, 4.463, 6.301], [5.507, 8.925, 7.144], [6.265, 3.812, 5.867], [5.702, 4.214, 11.432], [3.234, 9.282, 11.578], [0.049, 7.833, 8.164], [8.628, 2.363, 12.206], [2.859, 7.511, 6.763], [9.652, 4.82, 12.138], [9.984, 9.557, 6.163], [9.942, 0.49, 13.631], [9.77, 0.587, 6.656], [8.884, 3.553, 22.677], [1.891, 8.804, 22.684], [7.134, 10.218, 23.162], [3.634, 1.158, 24.691], [0.164, 4.703, 20.995], [3.614, 0.723, 19.305], [1.874, 3.26, 20.559], [5.386, 2.305, 24.265], [1.919, 4.611, 19.07], [4.429, 5.336, 14.348], [3.64, 8.849, 24.642], [0.161, 0.727, 19.267], [8.916, 1.882, 19.057], [1.887, 6.082, 22.874], [7.137, 6.408, 24.686], [3.723, 7.397, 20.708], [7.136, 4.967, 23.161], [1.887, 3.554, 22.68], [7.132, 2.202, 20.826], [5.389, 3.551, 22.678], [3.635, 10.217, 23.166], [8.872, 4.765, 19.142], [8.886, 8.802, 22.68], [9.06, 8.839, 17.16], [0.137, 6.408, 24.689], [5.384, 0.83, 22.877], [7.136, 1.159, 24.687], [1.849, 1.869, 18.985], [0.236, 5.916, 19.244], [3.821, 5.719, 17.152], [8.885, 2.305, 24.262], [3.637, 3.6, 24.636], [5.376, 4.79, 19.228], [1.888, 7.553, 24.266], [1.886, 0.832, 22.876], [0.135, 1.16, 24.689], [3.638, 6.406, 24.687], [3.591, 4.686, 21.03], [0.111, 7.398, 20.789], [5.303, 10.107, 13.048], [0.136, 10.219, 23.165], [3.636, 4.967, 23.16], [8.934, 8.559, 20.514], [1.89, 7.13, 18.994], [5.335, 3.303, 20.607], [3.548, 5.891, 19.233], [7.151, 4.692, 21.074], [5.388, 9.993, 19.127], [3.58, 2.145, 20.848], [5.387, 7.554, 24.262], [1.886, 2.305, 24.264], [0.135, 8.85, 24.64], [5.392, 8.623, 20.516], [3.662, 9.927, 21.036], [5.111, 7.408, 18.656], [8.886, 0.829, 22.874], [1.925, 8.501, 20.525], [5.384, 8.802, 22.678], [7.072, 0.82, 19.296], [7.145, 9.91, 21.049], [5.387, 6.079, 22.872], [0.144, 2.166, 20.84], [7.134, 8.851, 24.637], [9.82, 8.52, 15.361], [7.136, 3.602, 24.638], [7.182, 7.421, 20.343], [0.133, 3.601, 24.636], [0.136, 4.969, 23.162], [8.887, 7.554, 24.265], [8.887, 6.081, 22.875], [0.063, 9.96, 20.944], [8.909, 3.272, 20.571], [5.143, 3.205, 16.653], [7.069, 8.654, 16.916], [1.156, 4.515, 12.287], [5.32, 1.964, 19.119], [10.385, 10.448, 17.281], [0.153, 5.412, 17.209], [7.589, 9.032, 13.891], [9.577, 8.985, 13.451], [1.091, 0.61, 15.744], [6.974, 5.99, 17.241], [0.697, 2.616, 12.599], [3.67, 4.289, 15.798], [1.754, 4.564, 15.094], [1.933, 9.89, 19.12], [6.891, 1.033, 17.223], [0.442, 2.516, 16.483], [9.389, 7.464, 18.572], [5.341, 1.359, 16.187], [3.85, 0.705, 17.165], [6.444, 8.245, 11.604], [0.036, 4.22, 15.821], [5.693, 7.32, 16.829], [8.688, 9.875, 19.005], [7.14, 5.734, 19.26]]}, "structure_after_r2SCAN": {"cell_angstrom": [10.5, 10.5, 30.0], "elements": "O O O O O O Si O Si Si Si O O O O O Si Si Si O O O O O O Si Si Si O O O Si O O O O Si O O O O Si O O O O Si Si O O Si Si O O Si O O O O O Si Si Si Si O O O Si O O O Si O O Hf O O Hf Hf Hf O O O Hf O O O O Hf O O O Hf O O Hf O O O O Hf O Hf O O Hf O O O O O O Hf Hf Hf O Hf Hf O O O Hf Hf O Hf O O O Hf O Hf O O O O O O O O Hf Hf O O Hf O O Te O O O O Sn Sn O O Sn O O O O O Te O O Te Te O Sn", "tags": "010001100100101110101101100111011110100001101111011100001100000110101010222211121121122122122121222111221222211122111111122211121211212121222211111111111111111111111111", "positions_angstrom": [[2.609, 7.785, 8.346], [5.278, 5.664, 11.919], [5.663, 5.964, 8.563], [4.306, 8.141, 6.398], [8.296, 1.01, 6.235], [9.097, 8.566, 11.482], [10.264, 1.553, 12.447], [8.242, 5.737, 7.558], [5.286, 4.387, 8.497], [8.771, 3.631, 11.448], [10.488, 8.053, 6.512], [6.395, 3.799, 7.488], [2.968, 2.763, 14.229], [2.153, 3.563, 5.778], [5.212, 3.772, 9.979], [1.289, 9.819, 9.36], [4.535, 6.442, 13.116], [8.825, 5.439, 6.072], [1.294, 8.217, 9.153], [3.838, 4.085, 7.835], [5.203, 0.513, 10.596], [3.131, 7.069, 12.607], [0.274, 1.742, 6.068], [7.289, 4.157, 11.373], [5.509, 7.596, 13.787], [6.728, 1.001, 6.565], [0.624, 3.317, 6.312], [4.215, 0.023, 11.78], [7.81, 7.069, 9.776], [10.304, 0.578, 11.135], [6.477, 1.127, 8.193], [6.006, 0.022, 9.288], [2.96, 3.99, 11.878], [7.379, 9.742, 9.714], [5.18, 3.06, 12.565], [6.797, 8.0, 7.582], [0.448, 3.375, 9.395], [1.538, 8.068, 5.994], [9.853, 0.628, 8.262], [2.889, 5.972, 6.323], [6.051, 10.086, 6.141], [2.147, 8.196, 11.951], [1.214, 1.958, 9.57], [4.785, 4.361, 5.418], [3.289, 1.268, 12.193], [1.146, 4.604, 10.177], [3.569, 2.761, 12.711], [0.348, 0.591, 9.569], [9.567, 6.902, 5.774], [9.422, 3.246, 9.99], [6.249, 8.902, 13.108], [7.729, 8.44, 10.638], [9.976, 4.324, 5.742], [4.895, 9.647, 8.463], [7.15, 6.618, 8.375], [6.222, 2.207, 5.581], [1.026, 8.61, 13.026], [1.4, 7.564, 10.635], [7.487, 4.775, 5.309], [0.604, 3.731, 7.866], [3.409, 4.463, 6.301], [5.507, 8.925, 7.144], [6.265, 3.812, 5.867], [5.691, 4.166, 11.472], [3.17, 9.347, 11.431], [0.049, 7.833, 8.164], [8.809, 2.291, 12.41], [2.859, 7.511, 6.763], [9.673, 4.8, 12.124], [9.984, 9.557, 6.163], [10.4, 0.556, 13.809], [9.77, 0.587, 6.656], [7.944, 3.295, 22.25], [0.951, 8.546, 22.257], [6.194, 9.96, 22.735], [2.694, 0.9, 24.264], [-0.774, 4.452, 20.553], [2.644, 0.483, 18.937], [0.913, 3.06, 20.118], [4.446, 2.047, 23.838], [1.003, 4.417, 18.634], [4.276, 5.46, 14.355], [2.699, 8.591, 24.215], [-0.827, 0.512, 18.949], [7.949, 1.696, 18.611], [0.947, 5.824, 22.447], [6.197, 6.15, 24.259], [2.818, 7.183, 20.302], [6.196, 4.71, 22.734], [0.946, 3.296, 22.253], [6.176, 1.961, 20.364], [4.449, 3.293, 22.251], [2.695, 9.959, 22.739], [7.933, 4.613, 18.715], [7.946, 8.544, 22.253], [8.333, 8.622, 16.729], [-0.803, 6.15, 24.262], [4.444, 0.572, 22.45], [6.196, 0.901, 24.26], [0.859, 1.666, 18.429], [-0.682, 5.714, 18.857], [2.988, 5.724, 16.826], [7.945, 2.047, 23.835], [2.697, 3.342, 24.209], [4.43, 4.506, 18.798], [0.948, 7.295, 23.839], [0.946, 0.574, 22.449], [-0.805, 0.902, 24.262], [2.698, 6.148, 24.26], [2.648, 4.433, 20.6], [-0.821, 7.156, 20.397], [5.126, 10.085, 13.063], [-0.804, 9.961, 22.738], [2.696, 4.71, 22.734], [8.036, 8.331, 20.095], [0.977, 6.927, 18.614], [4.38, 3.046, 20.182], [2.638, 5.691, 18.884], [6.199, 4.432, 20.621], [4.384, 9.722, 18.601], [2.57, 1.892, 20.399], [4.447, 7.296, 23.835], [0.946, 2.047, 23.837], [-0.805, 8.592, 24.213], [4.486, 8.411, 20.088], [2.744, 9.702, 20.597], [4.445, 7.118, 18.375], [7.946, 0.571, 22.447], [0.999, 8.274, 20.134], [4.444, 8.544, 22.251], [6.125, 0.588, 18.863], [6.217, 9.695, 20.537], [4.447, 5.822, 22.445], [-0.798, 1.934, 20.405], [6.193, 8.593, 24.21], [9.432, 8.101, 15.112], [6.196, 3.344, 24.212], [6.338, 7.176, 20.01], [-0.807, 3.343, 24.209], [-0.804, 4.711, 22.735], [7.947, 7.296, 23.838], [7.947, 5.823, 22.448], [-0.878, 9.727, 20.566], [7.94, 3.09, 20.132], [4.333, 3.056, 16.392], [6.396, 8.414, 16.476], [1.164, 4.762, 12.064], [4.345, 1.678, 18.691], [9.662, 10.43, 16.76], [-0.692, 5.386, 16.76], [7.634, 9.406, 13.714], [9.599, 8.988, 13.365], [0.612, 0.96, 15.915], [6.045, 5.796, 16.807], [0.837, 2.782, 12.484], [3.06, 4.364, 15.465], [1.193, 4.852, 14.693], [0.951, 9.691, 18.742], [5.861, 0.754, 16.772], [-0.121, 2.753, 15.875], [8.541, 7.298, 18.153], [4.413, 1.297, 15.748], [2.618, 0.711, 16.575], [6.432, 8.349, 11.601], [-0.586, 4.477, 15.21], [4.868, 7.218, 16.48], [7.921, 9.71, 18.515], [6.154, 5.537, 18.847]]}, "run_times": ["melt and quench of 2 cells with the learned potential PET-MAD, 64 runs (168 atoms): 2,907 to 5,144 s each on 4 vCPUs (AMD EPYC).", "r²SCAN relaxation, 128 runs (168 atoms): 144 to 926 s each on 16 vCPUs (AMD EPYC, Intel Xeon).", "HSE06 single point, 4 runs (168 atoms): 432 to 620 s each on 16 vCPUs (AMD EPYC)."]}